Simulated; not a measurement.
{"formula": "Ba3ThSe7", "space_group": "Imm2", "property": "relaxed structure and ground state", "method": {"name": "BLYP", "program": "dft", "in_general": "The crystal is relaxed with density functional theory in a plane-wave PAW code, using BLYP, a GGA functional, with spin. DFT starts from a learned potential's guess (PET-MAD or PET-OMat) where that lies near the starting structure, and from the starting structure too where the guess goes far. A few collinear magnetic orders are tried wherever a moment survives, and the relaxation keeps the starting symmetry unless such an order lowers it. All this is at 0 K, for perfectly ordered crystals, without zero-point energy, spin–orbit coupling, a Hubbard U or long-range dispersion forces."}, "notes": ["Thorium has no stable isotope, so this crystal is radioactive."], "structure": {"cell": {"a": 5.989, "b": 12.875, "c": 9.84}, "sites": [["Ba", "2a", 0, 0, 0], ["Ba", "4d", 0, 0.2614, 0.2926], ["Th", "2b", 0, 0.5, 0.9076], ["Se", "2a", 0, 0, 0.3471], ["Se", "4c", 0.2967, 0, 0.698], ["Se", "4d", 0, 0.269, 0.9486], ["Se", "4d", 0, 0.4055, 0.6131]], "relaxed_in": "BLYP", "starting_structure": "a calculated one from the Materials Project", "before_relaxation": {"space_group": "Imm2", "cell": {"a": 5.867, "b": 12.618, "c": 9.625}, "sites": [["Ba", "2a", 0, 0, 0], ["Ba", "4d", 0, 0.2606, 0.2925], ["Th", "2b", 0, 0.5, 0.9085], ["Se", "2a", 0, 0, 0.35], ["Se", "4c", 0.2969, 0, 0.6985], ["Se", "4d", 0, 0.268, 0.9487], ["Se", "4d", 0, 0.4057, 0.614]]}}, "values": {"volume_Å3_per_atom": 34.49, "density_g_per_cm3": 5.24, "formation_energy_eV_per_atom": -1.708, "band_gap_eV": 0.94, "least_direct_gap_eV": 0.94, "magnetic_order": "none"}, "notes_on_the_results": {"notes": ["Relaxed Ba₃ThSe₇: space group Imm2, 11 atoms in the primitive cell, 34.49 Å³ per atom, 5.24 g/cm³", "Neighbours: Ba1 has 9 Se (5 at 3.42, 2 at 3.46 and 2 at 3.50 Å). Ba2 has 9 Se at 3.39 to 4.09 Å. Th has 8 Se at 3.00 to 3.14 Å. Se1 has 2 Th at 3.05 Å (158° apart) and 3 Ba (2 at 3.41 and 1 at 3.42 Å). Se2 has 1 Se at 2.44 Å, 1 Th at 3.11 Å and 3 Ba (2 at 3.43 and 1 at 3.46 Å). Se3 has 1 Th at 3.00 Å and 4 Ba (3 at 3.39 and 1 at 3.50 Å). Se4 has 1 Se at 2.43 Å, 1 Th at 3.14 Å and 5 Ba (2 at 3.42, 1 at 3.66 and 2 at 4.09 Å).", "Formation energy: −1.708 eV per atom, from bcc Ba (space group Im-3m), fcc Th (space group Fm-3m) and trigonal Se (space group P3_121).", "Magnetism: no moments survive from a start with parallel spins.", "Band gap (BLYP): 0.94 eV, direct, at a point near k = (0.5, 0, 0). The conduction bands are as low at the zone-boundary point k = (0.5, 0.5, 0), to within 0.01 eV. Here k is in the reciprocal axes of the conventional cell."]}, "run_times": {"this_calculation": ["BLYP single point, 2 runs (11 atoms): 12 s (32 k-points, spin-polarised) and 18 s (135 k-points) on 4 vCPUs (AMD EPYC).", "BLYP relaxation (11 atoms, 72 k-points, 7 steps): 48 s on 4 vCPUs (Intel Xeon).", "BLYP single point with band energies, 2 runs (11 atoms, 24 k-points): 12 s (bands at 28 k-points) and 17 s (bands at 57 k-points) on 4 vCPUs (AMD EPYC).", "Together these used 7.1 vCPU-minutes."]}}